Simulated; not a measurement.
{"series": "Loss of a proton from Y(III) with 1 × L, at a net charge of +1", "what_changes": "the ligand L", "about": "These values are gathered from the members' own records, and the series may have further members that aren't given here. A pair of members is compared in the methods that have both. The methods disagree on it if two put it in opposite orders, each by more than any stated margin, and it's otherwise too close to tell if one is within that margin. Signs are counted likewise. A percentage is null where the mean size is within the margin. Agreement between methods doesn't show that they're right.", "quantities": [{"quantity": "pKa, with 12 outer waters", "methods_and_checks": ["Single points in def2-TZVPD and SMD water, with any CCSD(T) in a local approximation (DLPNO) and near its basis limit, on B3LYP-D4's structures and vibrations of the lowest forms that a learned potential proposed, at 25 °C. Any CCSD(T) has ωB97M-V's outer waters. All methods share their arrangements, which scatter by about 6 kJ/mol a solute, so small differences between members may be chance. Against 183 pKa values of complexes and oxoacids that were measured, or follow from measured constants, ωB97M-V's values with 12 outer waters were 1.6 powers of ten off on average (26% of their mean size), with a mean error of −0.3. The other methods' average misses were: PBE0-D3(BJ) 2.2, r²SCAN-D4 2.6, CCSD(T) 2.1 (on 81). Between like-charged cases that differ only in the ion or the ligand, the 1548 changes were off by 55% of their measured mean size, and 90% of the 1221 of a power of ten or more had the right sign. Within one oxidation state, the 563 changes were off by 80% of their measured mean size, and 85% of the 362 of a power of ten or more had the right sign. The check of ωB97M-V, whose marks were 2 powers of ten, 50% and 85%, was missed. "], "members": [{"member": "1-hydroxyethane-1,1-diphosphonate", "note": "[Y(C₂H₆O₇P₂)(H₂O)₆]⁺ ⇌ [Y(C₂H₅O₇P₂)(H₂O)₆] + H⁺.", "ωB97M-V": 3.5, "PBE0-D3(BJ)": 3.9, "r²SCAN-D4": 3.2}, {"member": "L-tartrate", "note": "[Y(C₄H₄O₆)(H₂O)₅]⁺ ⇌ [Y(C₄H₃O₆)(H₂O)₅] + H⁺.", "ωB97M-V": 7.6, "PBE0-D3(BJ)": 6.6, "r²SCAN-D4": 5.3}, {"member": "catecholate", "note": "[Y(C₆H₄O₂)(H₂O)₆]⁺ ⇌ [Y(C₆H₄O₂)(OH)(H₂O)₅] + H⁺.", "ωB97M-V": 11.0, "PBE0-D3(BJ)": 10.5, "r²SCAN-D4": 8.6}, {"member": "citrate", "note": "[Y(C₆H₆O₇)(H₂O)₅]⁺ ⇌ [Y(C₆H₅O₇)(H₂O)₅] + H⁺.", "ωB97M-V": 5.6, "PBE0-D3(BJ)": 3.7, "r²SCAN-D4": 3.8}, {"member": "malonate", "note": "[Y(C₃H₂O₄)(H₂O)₅]⁺ ⇌ [Y(C₃H₂O₄)(OH)(H₂O)₄] + H⁺.", "ωB97M-V": 9.8, "PBE0-D3(BJ)": 8.0, "r²SCAN-D4": 7.2, "CCSD(T)": 10.4}, {"member": "oxalate", "note": "[Y(C₂O₄)(H₂O)₇]⁺ ⇌ [Y(C₂O₄)(OH)(H₂O)₅] + H₂O + H⁺.", "ωB97M-V": 7.6, "PBE0-D3(BJ)": 3.6, "r²SCAN-D4": 4.6}, {"member": "sulfate", "note": "[Y(SO₄)(H₂O)₇]⁺ ⇌ [Y(SO₄)(OH)(H₂O)₆] + H⁺.", "ωB97M-V": 6.2, "PBE0-D3(BJ)": 5.3, "r²SCAN-D4": 4.4, "CCSD(T)": 6.3}], "agreement": {"margin": 0.5, "all methods": {"on_each_member's_sign": {"agree": 7, "disagree": 0}, "on_each_pair's_order": {"agree": 16, "disagree": 1, "too_close_to_tell": 4}}, "PBE0-D3(BJ) against ωB97M-V": {"on_each_member's_sign": {"agree": 7, "disagree": 0}, "on_each_pair's_order": {"agree": 16, "disagree": 1, "too_close_to_tell": 4}, "mean_difference": -1.39, "mean_absolute_difference_as_percent_of_the_mean_size": 20.5, "mean_absolute_difference_in_changes_between_members_as_percent_of_their_mean_size": 52.3}, "r²SCAN-D4 against ωB97M-V": {"on_each_member's_sign": {"agree": 7, "disagree": 0}, "on_each_pair's_order": {"agree": 19, "disagree": 0, "too_close_to_tell": 2}, "mean_difference": -2.03, "mean_absolute_difference_as_percent_of_the_mean_size": 27.7, "mean_absolute_difference_in_changes_between_members_as_percent_of_their_mean_size": 31.9}, "CCSD(T) against ωB97M-V": {"on_each_member's_sign": {"agree": 2, "disagree": 0}, "on_each_pair's_order": {"agree": 1, "disagree": 0}, "mean_difference": 0.35, "mean_absolute_difference_as_percent_of_the_mean_size": 4.4, "mean_absolute_difference_in_changes_between_members_as_percent_of_their_mean_size": 13.9}}}, {"quantity": "pKa, with no outer waters", "methods_and_checks": ["Single points in def2-TZVPD and SMD water, with any CCSD(T) in a local approximation (DLPNO) and near its basis limit, on B3LYP-D4's structures and vibrations of the lowest forms that a learned potential proposed, at 25 °C. Each species' form was chosen by ωB97M-V, allowing for outer waters, and so needn't be its lowest without them, or in another method. Against 184 pKa values of complexes and oxoacids that were measured, or follow from measured constants, ωB97M-V's values with no outer waters were 3.7 powers of ten off on average (61% of their mean size), with a mean error of −1.6. The other methods' average misses were: PBE0-D3(BJ) 3.7, r²SCAN-D4 3.6, LC-ωPBE-D3(BJ) 3.8, CCSD(T) 4.3 (on 98). Between like-charged cases that differ only in the ion or the ligand, the 1583 changes were off by 91% of their measured mean size, and 87% of the 1256 of a power of ten or more had the right sign. Within one oxidation state, the 564 changes were off by 118% of their measured mean size, and 85% of the 363 of a power of ten or more had the right sign. The check of ωB97M-V, whose marks were 2 powers of ten, 50% and 85%, was missed. "], "members": [{"member": "1-hydroxyethane-1,1-diphosphonate", "note": "[Y(C₂H₆O₇P₂)(H₂O)₇]⁺ ⇌ [Y(C₂H₅O₇P₂)(H₂O)₆] + H₂O + H⁺.", "ωB97M-V": 2.6, "PBE0-D3(BJ)": 4.0, "r²SCAN-D4": 3.6, "LC-ωPBE-D3(BJ)": 4.1}, {"member": "L-tartrate", "note": "[Y(C₄H₄O₆)(H₂O)₅]⁺ + H₂O ⇌ [Y(C₄H₃O₆)(H₂O)₆] + H⁺.", "ωB97M-V": 10.0, "PBE0-D3(BJ)": 13.2, "r²SCAN-D4": 10.4, "LC-ωPBE-D3(BJ)": 14.2}, {"member": "catecholate", "note": "[Y(C₆H₄O₂)(H₂O)₇]⁺ ⇌ [Y(C₆H₄O₂)(OH)(H₂O)₅] + H₂O + H⁺.", "ωB97M-V": 7.3, "PBE0-D3(BJ)": 8.9, "r²SCAN-D4": 8.6, "LC-ωPBE-D3(BJ)": 9.2}, {"member": "citrate", "note": "[Y(C₆H₆O₇)(H₂O)₅]⁺ ⇌ [Y(C₆H₅O₇)(H₂O)₅] + H⁺.", "ωB97M-V": 1.6, "PBE0-D3(BJ)": 3.3, "r²SCAN-D4": 2.2, "LC-ωPBE-D3(BJ)": 3.9}, {"member": "malonate", "note": "[Y(C₃H₂O₄)(H₂O)₅]⁺ ⇌ [Y(C₃H₂O₄)(OH)(H₂O)₄] + H⁺.", "ωB97M-V": 8.5, "PBE0-D3(BJ)": 11.2, "r²SCAN-D4": 9.6, "LC-ωPBE-D3(BJ)": 11.6, "CCSD(T)": 10.8}, {"member": "oxalate", "note": "[Y(C₂O₄)(H₂O)₇]⁺ ⇌ [Y(C₂O₄)(OH)(H₂O)₅] + H₂O + H⁺.", "ωB97M-V": 6.0, "PBE0-D3(BJ)": 7.4, "r²SCAN-D4": 7.1, "LC-ωPBE-D3(BJ)": 7.7}, {"member": "sulfate", "note": "[Y(SO₄)(H₂O)₇]⁺ ⇌ [Y(SO₄)(OH)(H₂O)₆] + H⁺.", "ωB97M-V": 8.3, "PBE0-D3(BJ)": 10.8, "r²SCAN-D4": 9.3, "LC-ωPBE-D3(BJ)": 11.3, "CCSD(T)": 10.0}], "agreement": {"margin": 0.5, "all methods": {"on_each_member's_sign": {"agree": 7, "disagree": 0}, "on_each_pair's_order": {"agree": 19, "disagree": 0, "too_close_to_tell": 2}}, "PBE0-D3(BJ) against ωB97M-V": {"on_each_member's_sign": {"agree": 7, "disagree": 0}, "on_each_pair's_order": {"agree": 20, "disagree": 0, "too_close_to_tell": 1}, "mean_difference": 2.07, "mean_absolute_difference_as_percent_of_the_mean_size": 32.7, "mean_absolute_difference_in_changes_between_members_as_percent_of_their_mean_size": 22.6}, "r²SCAN-D4 against ωB97M-V": {"on_each_member's_sign": {"agree": 7, "disagree": 0}, "on_each_pair's_order": {"agree": 20, "disagree": 0, "too_close_to_tell": 1}, "mean_difference": 0.929, "mean_absolute_difference_as_percent_of_the_mean_size": 14.7, "mean_absolute_difference_in_changes_between_members_as_percent_of_their_mean_size": 9.7}, "LC-ωPBE-D3(BJ) against ωB97M-V": {"on_each_member's_sign": {"agree": 7, "disagree": 0}, "on_each_pair's_order": {"agree": 19, "disagree": 0, "too_close_to_tell": 2}, "mean_difference": 2.53, "mean_absolute_difference_as_percent_of_the_mean_size": 40.0, "mean_absolute_difference_in_changes_between_members_as_percent_of_their_mean_size": 30.5}, "CCSD(T) against ωB97M-V": {"on_each_member's_sign": {"agree": 2, "disagree": 0}, "on_each_pair's_order": {"agree": 0, "disagree": 0, "too_close_to_tell": 1}, "mean_difference": 2.0, "mean_absolute_difference_as_percent_of_the_mean_size": 23.8, "mean_absolute_difference_in_changes_between_members_as_percent_of_their_mean_size": null}}}]}